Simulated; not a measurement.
{"formula": "Ba3CuTa2O9", "space_group": "C2/m", "property": "magnetic ground state among collinear orders", "method": {"name": "r²SCAN", "program": "dft", "known_error": "On insulators without a U in our tests, it told rightly whether a magnet has a net moment or is an antiferromagnet in 124 of 135, missed measured ordered moments by 0.4 μB on average, and gave an order to 9 of 22 that really have none. Its competing phases and elements may have used any of our builds. Put on one zero, their energies agreed within 0.13 meV per atom in nine of ten, but about one magnetic run in fifty ended in another state."}, "notes": ["The moments are spins alone, and a site's is that within a sphere whose radius is about 0.4 of its atom's shortest bond.", "A label such as O3 counts that element's sites, in the structure's order.", "The values with spin–orbit coupling rest on a further run, with no atom moved and the spins started along c. All the others leave it out."], "caution": "Some of these results are doubtful; see the notes after them.", "structure": {"cell": {"a": 9.886, "b": 5.854, "c": 7.119, "beta": 92.72}, "sites": [["Ba", "2a", 0, 0, 0], ["Ba", "4i", 0.336, 0, 0.3391], ["Cu", "2c", 0, 0, 0.5], ["Ta", "4i", 0.3293, 0, 0.8245], ["O", "2b", 0, 0.5, 0], ["O", "4e", 0.25, 0.25, 0], ["O", "4i", 0.1593, 0, 0.6737], ["O", "8j", 0.0941, 0.2629, 0.322]], "relaxed_in": "r²SCAN", "starting_structure": "a calculated one from the Open Quantum Materials Database"}, "values": {"magnetic_order": "antiferromagnetic", "kind_of_order_is_decided_in_this_method": true, "net_moment_μB_per_formula_unit": 0.0, "site_moments_μB": {"Cu": [0.71, -0.71], "O3": [0.07, -0.07]}, "with_spin_orbit": {"sizes_of_spin_moments_μB": {"Cu": 0.71}}, "without_it_on_the_same_k_points": {"sizes_of_spin_moments_μB": {"Cu": 0.71}}, "list_of_orders_from_another_structure_or_filling": [{"order": "the ground state's order (spins opposed in 2/3 of the Cu–Cu pairs at 5.77 Å and all at 7.11 Å)", "energy_meV_per_magnetic_atom": -57}, {"order": "spins opposed in 2/3 of the Cu–Cu pairs at 5.77 Å and none at 7.11 Å", "energy_meV_per_magnetic_atom": -31}, {"order": "parallel spins", "energy_meV_per_magnetic_atom": 0}, {"order": "spins opposed in none of the Cu–Cu pairs at 5.77 Å and all at 7.11 Å", "energy_meV_per_magnetic_atom": 24}]}, "ground_state": {"method": "r²SCAN", "program": "dft", "energy_above_hull_meV_per_atom": 0}, "notes_on_the_results": {"notes": ["By their coarse meshes of k-points, the list's energies can be several meV off.", "In a separate calculation of its elastic constants at 0 K, a strain lowered the structure's energy, so it came out mechanically unstable. These values are for it undistorted.", "The crystal's relaxation began in space group P-3m1 with 15 atoms in the primitive cell, and didn't keep that symmetry.", "Spins are opposed in all of the Cu–Cu pairs at 5.74 Å and in none at 5.85 Å.", "This is the lowest state found from 14 collinear starts. The list's distances and energies, per Cu, are from rougher runs with fewer k-points, on the structure to which parallel spins first relaxed. With the two compared states relaxed and with the full k-points, this state lies 1.5 meV per Cu below parallel spins. The list leaves out further states, from −31 up. In the list, the states at 0 and +24 are metals.", "The starting structure's symmetry leaves electrons in a partly filled degenerate level, which this order's lower symmetry splits. Parallel spins weren't found with the same distortion, so the small difference between the two may hold more than a coupling of the spins.", "The list is from before parallel spins gained 259 meV per Cu, so its differences hold much of that gain, and aren't couplings of the spins.", "Without a U, the gap in r²SCAN of a compound with moments on an open d shell can be several times too narrow."]}}